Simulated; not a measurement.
{"formula": "EuMgAg5", "space_group": "I-4m2", "property": "magnetic ground state among collinear orders", "method": {"name": "r²SCAN", "program": "dft", "known_error": "On compounds whose moments are Eu's in our tests, it told rightly whether a magnet has a net moment or is an antiferromagnet in 40 of 65, gave a net moment to 25 of the 51 antiferromagnets, and gave moments to all 6 that have no magnetic order. Its competing phases and elements may have used any of our builds. Put on one zero, their energies agreed within 0.13 meV per atom in nine of ten, but about one magnetic run in fifty ended in another state."}, "notes": ["The moments are spins alone, and a site's is that within a sphere whose radius is about 0.4 of its atom's shortest bond.", "The polarisation is averaged over about 0.1 eV.", "Eu's filled 4f levels lie too high, and can add states of one spin at the Fermi level, so the polarisation may be far too large.", "r²SCAN puts Eu's filled 4f levels too high, which narrows the gap of a compound of divalent Eu or closes it, and its volume can be 5% too small.", "r²SCAN can choose the wrong magnetic order in a metal."], "caution": "Some of these results are doubtful; see the notes after them.", "values": {"magnetic_order": "ferromagnetic", "kind_of_order_is_decided_in_this_method": false, "net_moment_μB_per_formula_unit": 7.18, "magnetisation_T": 0.59, "site_moments_μB": {"Eu": 6.84}, "spin_polarisation_at_fermi_level_percent": 23, "list_of_orders": [{"order": "parallel spins", "energy_meV_per_magnetic_atom": 0}, {"order": "spins opposed in none of the Eu–Eu pairs at 5.44 Å, half at 5.79 Å and all at 7.22 Å", "energy_meV_per_magnetic_atom": 0.3}, {"order": "spins opposed in all of the Eu–Eu pairs at 5.44 Å, half at 5.79 Å and none at 7.22 Å", "energy_meV_per_magnetic_atom": 3.4}, {"order": "spins opposed in all of the Eu–Eu pairs at 5.44 Å, half at 5.79 Å and all at 7.22 Å", "energy_meV_per_magnetic_atom": 4.3}]}, "structure": {"cell": {"a": 7.21, "c": 5.452}, "sites": [["Eu", "2a", 0, 0, 0], ["Mg", "2c", 0, 0.5, 0.25], ["Ag", "2d", 0, 0.5, 0.75], ["Ag", "8g", 0.3059, 0.3059, 0]], "relaxed_in": "r²SCAN", "starting_structure": "a calculated one, made by putting other elements into a structure from the Materials Project or the Crystallography Open Database and relaxing it with the learned potential PET-OMat"}, "ground_state": {"method": "r²SCAN", "program": "dft", "energy_above_hull_meV_per_atom": 0}, "notes_on_the_results": {"notes": ["By their coarse meshes of k-points, the list's energies can be several meV off.", "The magnetic order is undecided, since the lowest states are too close to rank with confidence. One of them has opposed spins and no net moment, and the values are for another.", "This is the lowest state found from six collinear starts. The list's distances and energies, per Eu, are from rougher runs with fewer k-points, on the structure relaxed from parallel spins. With the two compared states relaxed and with the full k-points, the best other state lies 3.5 meV per Eu higher. The list leaves out further states, from +4.6 up."]}}